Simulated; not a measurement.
{"formula": "PtTiO4", "space_group": "I4_1md", "property": "band gap", "method": {"name": "HSE06, without phonons or spin–orbit coupling, but for the values that name the coupling", "program": "dft", "known_error": "We have no test on such crystals, and in our tests on nine compounds of Pd, Pt or Ir without moments, none an oxide, fluoride or chloride, HSE06 missed the measured gap by 0.3 eV on average, either way."}, "notes": ["HSE06's band edges were sought on its k-mesh, at points where the ground state's bands lie at or near their edges, and where its own levels pointed to a narrower gap. So a place that symmetry doesn't fix is usually taken from those bands, and is only rough.", "The change that spin–orbit coupling makes to the gap is from HSE06 made self-consistent with it.", "Coordinates of k are in the reciprocal axes of the conventional cell."], "values": {"band_gap_eV": 2.33, "gap_type": "indirect", "valence_top_at": "near k = (0, 0, 0.67)", "conduction_bottom_at": "near k = (0, 0, 0.8)", "least_direct_gap_eV": 2.36, "least_direct_gap_at": "near k = (0, 0, 0.75)", "band_gap_with_spin_orbit_eV": 2.35, "least_direct_gap_with_spin_orbit_eV": 2.39}, "structure": {"cell": {"a": 6.497, "c": 6.086}, "sites": [["Pt", "4a", 0, 0, 0], ["Ti", "4a", 0, 0, 0.4932], ["O", "8b", 0, 0.3052, 0.5048], ["O", "8b", 0, 0.3063, 0.9893]], "relaxed_in": "r²SCAN", "starting_structure": "a calculated one from the Alexandria database"}, "ground_state": {"method": "r²SCAN", "program": "dft", "energy_above_hull_meV_per_atom": 18, "band_gap_eV": 1.03, "band_gap_with_spin_orbit_eV": 1.04, "magnetic_order": "none"}, "notes_on_the_results": {"notes": ["At their nearest, the two edges' k-points lie 0.13 Å⁻¹ apart."]}, "run_times": {"this_property": ["HSE06 single point with band energies, 2 runs (12 atoms): 11 s (3×3×3 k-mesh, bands at 2 k-points) and 56 s (5×5×5 k-mesh, bands at 6 k-points) on 16 vCPUs (AMD EPYC).", "HSE06+SOC single point with band energies (12 atoms, 3×3×3 k-mesh, bands at 2 k-points): 4.1 min on 16 vCPUs (Intel Xeon).", "Together these used 83 vCPU-minutes."]}}